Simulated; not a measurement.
{"formula": "ScPt2Cu", "space_group": "I4/mmm", "property": "relaxed structure and formation energy", "method": {"name": "r²SCAN", "program": "our DFT code", "known_error": "On alloys and other crystals with few anions or none in our tests, it missed measured formation enthalpies by 0.05 eV per atom and volumes by 1.5% on average. Its competing phases and elements may have used any of our builds. Put on one zero, their energies agreed within 0.13 meV per atom in nine of ten, but about one magnetic run in fifty ended in another state."}, "notes": ["A learned potential took the relaxation's first steps, and DFT finished it. No distortion of lower symmetry was looked for, except any that an order of spins or orbitals brings, so the crystal may be unstable against one.", "The values with spin–orbit coupling rest on a further run, with no atom moved. All the others leave it out. In our tests on six compounds, our DFT code and VASP differed by 0.01 eV per atom on average in the coupling's effect on the formation energy.", "The hull is built from a list of measured and predicted phases of these elements, in the same method. Most of those were relaxed by a learned potential and then loosely by DFT, which in a few left the potential's cell as it was.", "In our tests the cohesive energies of 22 transition metals missed by 0.4 eV per atom on average, and a compound carries its elements' errors in proportion.", "The states at the Fermi level are averaged over about 0.1 eV.", "The formation energy is relative to hcp Sc (ferromagnetic in r²SCAN, unlike the real metal; the moments lower that metal by about 40 meV per Sc atom), fcc Pt and fcc Cu."], "caution": "Some of these results are doubtful; see the notes after them.", "values": {"formation_energy_eV_per_atom": -0.916, "energy_above_hull_meV_per_atom": 38, "cohesive_energy_eV_per_atom": 5.74, "band_gap_eV": 0.0, "states_at_fermi_level_per_eV_per_atom": 0.32, "unenhanced_sommerfeld_coefficient_mJ_per_K2_per_mol_of_atoms": 0.76, "density_g_per_cm3": 13.59, "volume_Å3_per_atom": 15.24, "magnetic_order": "none", "formation_energy_with_spin_orbit_eV_per_atom": -0.891, "band_gap_with_spin_orbit_eV": 0.0, "states_at_fermi_level_with_spin_orbit_per_eV_per_atom": 0.29, "dimensions_of_bonding": 3, "is_polar": false, "nearest_neighbours_Å": {"Pt–Cu": 2.75, "Sc–Pt": 2.75}, "neighbours": {"Sc": "8 Pt at 2.75 Å and 4 Cu at 2.85 Å [cuboctahedron]", "Pt": "4 Sc at 2.75 Å, 4 Cu at 2.75 Å and 4 Pt at 2.85 Å [cuboctahedron]", "Cu": "8 Pt at 2.75 Å and 4 Sc at 2.85 Å [cuboctahedron]"}, "lowest_mixture_of_other_formulas": [{"formula": "ScPt2", "space_group": "I4_1/amd", "share_of_atoms": 0.75, "formation_energy_eV_per_atom": -1.218, "structure_is_from": "Alexandria"}, {"formula": "Cu", "share_of_atoms": 0.25}], "energy_above_that_mixture_meV_per_atom": -2}, "structure": {"cell": {"a": 4.029, "c": 7.509}, "sites": [["Sc", "2a", 0, 0, 0], ["Pt", "4d", 0, 0.5, 0.25], ["Cu", "2b", 0, 0, 0.5]], "relaxed_in": "r²SCAN", "before_relaxation": {"source": "a calculated one from the Alexandria database", "space_group": "I4/mmm", "cell": {"a": 4.054, "c": 7.612}, "sites": [["Sc", "2a", 0, 0, 0], ["Pt", "4d", 0, 0.5, 0.25], ["Cu", "2b", 0, 0, 0.5]]}}, "notes_on_the_results": {"notes": ["The crystal lies 38 meV per atom above another structure of this formula, one from OQMD in space group P4/mmm. That structure has a formation energy of −0.954 eV per atom and 15.0 Å³ per atom, and is listed with 4 atoms in its primitive cell. On its own mesh of k-points, that structure's gap is zero in r²SCAN.", "No lower state came from starting with parallel spins."]}, "run_times": {"relaxation_and_ground_state": ["The learned potential PET-MAD, first guess at the structure, which DFT may not use (4 atoms): 9 s on 4 vCPUs (AMD EPYC).", "Our DFT code, r²SCAN single point, 4 runs (4 atoms): from 6 s (128 k-points, spin-polarised) to 8 s (576 k-points, spin-polarised, light settings) on 4 vCPUs (AMD EPYC), summing to 27 s.", "Our DFT code, r²SCAN relaxation (4 atoms, 600 k-points, 4 steps): 6 s on 4 vCPUs (AMD EPYC).", "Our DFT code, r²SCAN relaxation (4 atoms, 3,456 k-points, 5 steps): 12 s on 16 vCPUs (AMD EPYC).", "Our DFT code, r²SCAN single point with band energies (4 atoms, 800 k-points, bands at 301 k-points): 14 s on 4 vCPUs (AMD EPYC).", "Our DFT code, r²SCAN single point with density of states (4 atoms, 14×14×14 k-mesh): 15 s on 4 vCPUs (AMD EPYC).", "Our DFT code, r²SCAN+SOC single point with density of states (4 atoms, 14×14×14 k-mesh): 17 s on 16 vCPUs (AMD EPYC).", "Together these used 12 vCPU-minutes."]}}